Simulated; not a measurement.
{"formula": "MgCd3S4", "space_group": "P-43m", "property": "band gap under pressure", "method": {"name": "r²SCAN+rVV10, from cells of slightly less and more volume with the shape and atoms relaxed, at 0 K", "program": "dft", "known_error": "In our tests of r²SCAN on nine mostly stiff crystals without moments, the gap's dE/d ln V was on average 1.0 eV from the measured one and its dE/dP 7 meV per GPa, though a soft crystal's error per GPa can be many times that."}, "notes": ["The remaining notes are on the crystal's structure and ground state.", "The gap in r²SCAN+rVV10 is typically 20 to 30% too narrow, by our tests."], "values": {"gap_slope_with_pressure_meV_per_GPa": 48.0, "gap_slope_with_log_volume_eV": -3.0, "least_direct_gap_slope_with_log_volume_eV": -3.0, "hydrostatic_bulk_modulus_GPa": 62.4}, "structure": {"cell": {"a": 5.798}, "sites": [["Mg", "1a", 0, 0, 0], ["Cd", "3c", 0, 0.5, 0.5], ["S", "4e", 0.2435, 0.2435, 0.2435]], "relaxed_in": "r²SCAN+rVV10", "starting_structure": "a calculated one from the Alexandria database"}, "ground_state": {"method": "r²SCAN+rVV10", "program": "dft", "energy_above_hull_meV_per_atom": 17, "band_gap_eV": 2.09, "magnetic_order": "none"}, "notes_on_the_results": {"notes": ["With 2% less and more volume (steps of 0.02 in ln V), and the shape and atoms relaxed, the pressure changes by +1.30 and −1.19 GPa, which is a bulk modulus of 62.4 GPa.", "The r²SCAN+rVV10 gap changes by +60 meV when squeezed and by −60 meV when stretched, so dE/d ln V is −3.00 eV and dE/dP is 48.0 meV per GPa.", "The gap stays direct, so the least direct gap has nearly the same slope."]}, "run_times": {"this_property": ["r²SCAN+rVV10 relaxation in a fixed cell, 3 runs (8 atoms, 256 k-points): from 10 s (1 step) to 15 s (2 steps) on 4 vCPUs (AMD EPYC), summing to 40 s.", "r²SCAN+rVV10 single point with band energies, 3 runs (8 atoms, 54 k-points, bands at 26 k-points): 10 to 12 s each on 4 vCPUs (AMD EPYC), summing to 32 s.", "Together these used 4.8 vCPU-minutes."]}}